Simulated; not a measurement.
{"formula": "Rh4IrCu", "space_group": "C2/m", "property": "Mössbauer parameters", "of": {"nucleus": "193Ir"}, "method": {"name": "r²SCAN", "program": "dft", "known_error": "These runs use the DFT code's usual PAW data, as the ground state did."}, "notes": ["The hyperfine field rests on the calculated magnetic order, leaves out its orbital and dipolar parts, which can be as large, and isn't given as a value. It has hardly been tested at this nucleus, and may be several times off.", "Spin–orbit coupling is left out, which can move the gradients at and beside Ir. In our tests it moved some heavy elements' by next to nothing, and Bi's in Bi₂Se₃ by over half.", "The gradients are those of the magnetic state, whose order, uneven filling of the orbitals or slight distortion can give a site a gradient or an asymmetry that the structure's symmetry forbids.", "The remaining notes are on the crystal's structure and ground state.", "The magnetic orders were compared without spin–orbit coupling, which is strong on Rh, and can change which is lowest."], "caution": "The crystal's structure or ground state is in some doubt; see the notes after the results.", "values": {"sites": {"Ir": {"isomer_shift_mm_per_s": 0.62, "quadrupole_splitting_mm_per_s": 0.62, "Vzz_1e21_V_per_m2": 3.99, "asymmetry": 0.05, "Vzz_axis": "towards a neighbouring Rh", "contact_hyperfine_field_T": null}}}, "structure": {"cell": {"a": 8.472, "b": 3.783, "c": 5.342, "beta": 108.36}, "sites": [["Rh", "4i", 0.3322, 0, 0.1654], ["Rh", "4i", 0.3346, 0, 0.6649], ["Ir", "2a", 0, 0, 0], ["Cu", "2c", 0, 0, 0.5]], "relaxed_in": "r²SCAN", "starting_structure": "a calculated one from the Alexandria database"}, "ground_state": {"method": "r²SCAN", "program": "dft", "energy_above_hull_meV_per_atom": 70, "magnetic_order": "ferromagnetic"}, "notes_on_the_results": {"notes": ["The parameters are for atoms at rest. Velocities are for the γ ray of 73 keV. The splitting has the sign of eQVzz, for the ground level's tabulated quadrupole moment Q of +751 mb (Stone, IAEA, INDC(NDS)-0833, 2021).", "At Ir the calculation gives a contact hyperfine field of −17.8 T, counted as positive along the crystal's net spin moment.", "By Löwdin's projections in the DFT code, Ir's d orbitals hold 7.88 electrons, and dxy + dx²−y² − (dxz + dyz)/2 − dz² is +0.10, with z along the axis of Vzz. These counts move charge from anions to cations, so they compare only between sites with like neighbours, and to about 0.03 electron. A positive imbalance makes Vzz more positive, but uneven p orbitals, which aren't counted, often outweigh it.", "The isomer shift is against Ir metal, from the density at the nucleus by a straight line that is fitted to the measured shifts of 7 sites. So few sites make the known error itself unsure, and five of them are complex ions, which we calculated in salts of our own choice.", "The remaining notes are on the crystal's structure and ground state.", "DFT often gives a metal weak moments that the real one lacks, so this one's may not be real."]}, "run_times": {"this_property": ["r²SCAN single point with electric field gradients (6 atoms, 4,500 k-points, spin-polarised): 5.6 min on 16 vCPUs (Intel Xeon).", "r²SCAN single point with electric field gradients on a coarser k-mesh as a check (6 atoms, 2,304 k-points, spin-polarised): 60 s on 16 vCPUs (Intel Xeon).", "r²SCAN single point (6 atoms, 972 k-points, spin-polarised): 55 s on 16 vCPUs (Intel Xeon).", "Together these used 2.0 vCPU-hours."]}}